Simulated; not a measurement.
{"formula": "HfRh", "space_group": "Pm-3m", "property": "sound speeds, the Debye temperature, and rough estimates of the thermal conductivity", "method": {"name": "Christoffel's equation for sound, starting from the crystal as relaxed in revTPSS", "program": "VASP 6.6.1", "in_general": "The elastic constants, from strained cells in the ground state's own method, give the speeds and the Debye temperature. Cahill's model gives the conductivity of a glass, and Slack's formula a rough one for the crystal, with no scattering calculated and the anharmonicity guessed from Poisson's ratio. In our test on 51 measured crystals, with r²SCAN's elastic constants, Slack's was typically off by a factor of 2.6, either way. The ground state's own program gives the stresses. Our own scripts fit the elastic constants to them, and apply the published formulas."}, "caution": "Some of these results are doubtful; see the notes after them.", "structure": {"cell": {"a": 3.232}, "sites": [["Hf", "1a", 0, 0, 0], ["Rh", "1b", 0.5, 0.5, 0.5]], "relaxed_in": "revTPSS", "starting_structure": "a measured one from the Crystallography Open Database"}, "values": {"longitudinal_sound_speed_of_a_polycrystal_in_km/s": null, "shear_sound_speed_of_a_polycrystal_in_km/s": null, "Debye_mean_of_the_sound_speeds_in_km/s": null, "highest_sound_speed_in_any_direction_in_km/s": null, "lowest_sound_speed_in_any_direction_in_km/s": null, "acoustic_impedance_of_a_polycrystal_in_MRayl": null, "Debye_temperature_from_the_elastic_constants_in_K": null, "least_lattice_thermal_conductivity_at_300_K_by_Cahill's_model_in_W/(m_K)": null, "lattice_thermal_conductivity_at_300_K_by_Slack's_formula_in_W/(m_K)": null}, "notes_on_the_results": {"notes": ["Sound, from the elastic constants by VASP's revTPSS: there are no speeds to give.", "Elastic constants in GPa (atoms relaxed under strains of about 2%): C₁₁ = 199, C₁₂ = 197, C₄₄ = 64.4.", "Hill's mean would give a bulk modulus of 197 GPa and a shear modulus of 21.2 GPa. Those may be far off, and don't count as results, since a strain in the proportions ε₁ = ε₂ = −0.5, ε₃ = 1 costs too little to tell whether the crystal is mechanically stable."]}, "run_times": {"this_calculation": ["The learned potential PET-OMat, finite-difference Hessian to precondition DFT's relaxation, 2 runs (2 atoms): 1 s each on 4 vCPUs (AMD EPYC).", "VASP, revTPSS relaxation in a fixed cell for the elastic constants, 2 runs (2 atoms, 25×25×25 k-mesh, 1 step): 12 min each on 16 vCPUs (AMD EPYC).", "Together these used 6.4 vCPU-hours."]}}